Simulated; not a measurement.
{"fragment": "cyclo[C(CH)CCCHCH(O)]", "formula": "C6H3O", "face": "Ir(100)", "about": "Part of a network of reactions for the thermal atomic layer deposition of Ir on itself. The slab was cut from the crystal at rev-vdW-DF2's lattice (a = 3.859 Å), and is 7.7 Å thick, with its lowest 60% of atoms held. In rev-vdW-DF2 its surface energy is 22% above that of the lowest face that was tried, (111). In rev-vdW-DF2's tests of this slab with Cl, CO and an adatom, a finer k-mesh than the energies' moved an energy of adsorption by up to 0.009 eV (0.5%), a wider cell (where the site was the same) by 0.02 eV (0.9%), and more held layers by 0.06 eV (3.3%), where the percentages are of those energies' mean size. This face is as it was cut. A real clean Ir(100) takes on a denser, nearly hexagonal top layer, which many adsorbates undo, and which wasn't calculated.", "method": "Plane-wave PAW DFT. rev-vdW-DF2 made the structures and vibrations, from starts that learned potentials proposed, and r²SCAN+rVV10, optB88-vdW and RPBE are single points on those structures. optB88-vdW is close kin to rev-vdW-DF2, so their agreement shows little, and RPBE has no dispersion, so it binds large fragments too weakly. A star marks what is adsorbed. Each fragment is alone in its cell on a clean face, where a film that grows is crowded and rough. Energies are electronic, with no zero-point energy unless they say so. The slab is Ir80, with its lowest 48 atoms held, in a cell of 1.19 nm² by 25 Å, with a dipole correction. Its k-mesh is 2×2 shifted for structures and 3×3 shifted for energies, which are extrapolated from a Gaussian smearing of 0.2 eV. Each energy had a search for lower electronic states. rev-vdW-DF2's also tested for a magnet, and the other methods have spin only where it found one. Free molecules and solids were relaxed in rev-vdW-DF2 too, in cells and meshes of their own, and each method has one cutoff for them and the slab. Atoms count as bonded within 1.22 times the sum of their covalent radii plus 0.1 Å, and hollows of different stacking aren't told apart. Wavenumbers are with the slab held still, so by the reduced mass the stretch of a bond to one of its atoms is too low, by up to about half where that atom is much the lighter.", "search": "The learned potential PET-MAD relaxed 112 starts, which were made by docking it at random sites. It then tried 96 changes to the lowest. Another learned potential relaxed 144 more starts. DFT relaxed 2 of the proposed structures.", "known_errors": ["Against 9 binding energies of H, O and small molecules on Ru, Rh and Ir, derived from measurements, the mean absolute error was 0.33 eV (29% of the mean size) in rev-vdW-DF2, 0.49 (43%) in r²SCAN+rVV10, 0.33 (29%) in optB88-vdW and 0.29 (25%) in RPBE. In rev-vdW-DF2, all of them were too strong. RPBE's error is mostly that of NH₃ and two alkanes, which it binds too weakly or not at all. In rev-vdW-DF2, 7 differences between them of over 0.2 eV (0.61 on average) were 25% off, and 100% had the right sign. So rev-vdW-DF2 missed our pass mark (0.2 eV and 25%, with differences under 50% off and 85% right in sign). Trends between faces are barely tested. No measured case had a halogen, a precursor or a large ligand, or was on Mo or a compound.", "A random 75 early fragments were searched again, about three times as hard and from another seed. In rev-vdW-DF2 that found a state over 0.1 eV lower (3% of a mean formation energy) in 6 of them, by at most 0.8 eV. The larger ones among them had had about 50 to 65 starts on PET-MAD, where later ones have 112."], "first_starts_that_became_something_else_on_PET-MAD": {"cyclo[C(CH)C(O)CHCC]* + H*": 9, "cyclo[C(C)CCCHCH(O)]* + H*": 3, "[CH][C]1[C][C][CH]2[O][CH]12*": 2, "CHCCCCHCHO*": 2, "others": 4}, "formation_energy_eV": {"reaction": "6 CH4(g) + H2O(g) → cyclo[C(CH)CCCHCH(O)]* + 11.5 H2(g)", "rev-vdW-DF2": 7.31, "r²SCAN+rVV10": 8.0, "optB88-vdW": 7.47, "RPBE": 9.86, "range": "2.55 eV, 31% of their mean size (0.69 eV without RPBE)", "signs": "agree"}, "in_rev-vdW-DF2": {"bonded": "C to 2 Ir (×3); C to 1 Ir (×2); O to 1 Ir", "bonds_to_the_slab_Å": {"C1–Ir(s)": [2.07, 2.27], "C3–Ir(s)": [2.09], "C4–Ir(s)": [2.02, 2.17], "C5–Ir(s)": [2.08, 2.19], "C6–Ir(s)": [2.13], "O10–Ir(s)": [2.17]}, "own_bonds_Å": {"C1–C3": 1.45, "C3–C4": 1.47, "C4–C5": 1.47, "C5–C6": 1.46, "C3–C8": 1.57, "C6–C8": 1.55, "C8–O10": 1.48}, "bader_charge_e": -1.12, "bader_charges_e": {"C1": -0.23, "C3": -0.1, "C4": -0.22, "C5": -0.21, "C6": -0.1, "C8": 0.44, "O10": -0.89}, "work_function_eV": {"clean": 5.81, "with_it": 5.22}, "d_band_centre_of_the_bonded_atoms_when_clean_eV": -2.02, "largest_move_of_a_slab_atom_Å": 0.15, "wavenumbers_cm-1": "162 221 265 278 337 414 436 460 522 541 591 635 677 755 781 806 833 853 903 1002 1045 1132 1155 1188 1220 1243 1253 2935 2951 3079", "poses_and_their_eV_above_it_on_the_structures_mesh": [["C to 2 Ir (×3); C to 1 Ir (×2); O to 1 Ir", 0.0], ["C to 2 Ir (×3); C to 1 Ir (×2); O to 2 Ir", 0.33]], "structure_Å": "C1 0.00 0.00 1.66; H2 -0.20 -0.96 2.15; C3 1.32 0.51 1.97; C4 1.87 1.77 1.44; C5 3.33 1.74 1.52; C6 3.75 0.47 2.11; H7 4.66 0.34 2.70; C8 2.51 -0.41 2.43; H9 2.45 -0.65 3.50; O10 2.56 -1.73 1.77; Ir(s) -1.34 0.41 0.14; Ir(s) 1.37 0.34 -0.11; Ir(s) 1.31 3.18 0.09; Ir(s) 4.14 0.35 0.02; Ir(s) 4.10 3.11 0.15; Ir(s) 1.34 -2.35 0.08"}, "run_times": ["a search for a fragment's poses with the learned potential PET-MAD (90 atoms): 514 s on 16 vCPUs (AMD EPYC).", "relaxations with a learned potential, and not DFT (90 atoms): 9 s on one shared H100.", "rev-vdW-DF2 relaxation of a slab, 3 runs (80 to 90 atoms): 58 to 161 s each on 16 vCPUs (AMD EPYC, Intel Xeon).", "rev-vdW-DF2 single point on a slab, with a search for lower electronic states, 3 runs (80 to 90 atoms): 29 to 641 s each on 16 vCPUs (AMD EPYC).", "r²SCAN+rVV10 single point on a slab, with a search for lower electronic states, 2 runs (80 to 90 atoms): 193 to 280 s each on 16 vCPUs (AMD EPYC, Intel Xeon).", "optB88-vdW single point on a slab, with a search for lower electronic states, 2 runs (80 to 90 atoms): 49 to 132 s each on 16 vCPUs (AMD EPYC, Intel Xeon).", "RPBE single point on a slab, with a search for lower electronic states, 2 runs (80 to 90 atoms): 56 to 230 s each on 16 vCPUs (AMD EPYC, Intel Xeon).", "rev-vdW-DF2 force constants of an adsorbate by finite differences in the DFT code, 2 runs (90 atoms): 751 to 889 s each on 16 vCPUs (AMD EPYC, Intel Xeon)."]}